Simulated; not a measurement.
{"formula": "Ta4CrFe3", "space_group": "P4/mmm", "property": "magnetic ground state among collinear orders", "method": {"name": "r²SCAN", "program": "dft", "known_error": "On metals of V to Ni other than oxides and halides in our tests, it told rightly whether a magnet has a net moment or is an antiferromagnet in 82 of 96, made strong magnets' net moments 14% too large on average, and gave moments to 13 of 22 that have no magnetic order. Its competing phases and elements may have used any of our builds. Put on one zero, their energies agreed within 0.13 meV per atom in nine of ten, but about one magnetic run in fifty ended in another state."}, "notes": ["The moments are spins alone, and a site's is that within a sphere whose radius is about 0.4 of its atom's shortest bond.", "A label such as Ta1 counts that element's sites, in the structure's order.", "The values with spin–orbit coupling rest on a further run, with no atom moved and the spins started along c. All the others leave it out.", "The polarisation is averaged over about 0.1 eV.", "Moments that are too large can reverse the polarisation's sign, as they do in iron.", "r²SCAN puts the magnetic metals Cr, Fe and Co too low in energy beside many of their compounds, so one that has been made can seem unstable, most of all where that element is among its competing phases.", "In our tests r²SCAN made most magnetic metals' net moments too large, a few by over half. A weak moment can be several times too large, and even a large one may not be real."], "caution": "Some of these results are doubtful; see the notes after them.", "values": {"magnetic_order": "ferrimagnetic", "kind_of_order_is_decided_in_this_method": true, "net_moment_μB_per_formula_unit": 2.13, "magnetisation_T": 0.22, "site_moments_μB": {"Ta1": -0.06, "Ta2": -0.32, "Cr": -0.76, "Fe1": 1.66, "Fe2": 1.45}, "spin_polarisation_at_fermi_level_percent": 63, "with_spin_orbit": {"sizes_of_spin_moments_μB": {"Ta": {"from": 0.06, "to": 0.32}, "Cr": 0.75, "Fe": {"from": 1.48, "to": 1.67}}, "net_spin_moment_μB_per_formula_unit": 2.22}, "without_it_on_the_same_k_points": {"sizes_of_spin_moments_μB": {"Ta": {"from": 0.06, "to": 0.33}, "Cr": 0.75, "Fe": {"from": 1.47, "to": 1.67}}, "net_spin_moment_μB_per_formula_unit": 2.18}, "list_of_orders": [{"order": "the ground state's order (spins opposed in none of the Fe1–Fe2 pairs at 3.06 Å, none of the Cr–Cr pairs at 3.06 Å, none of the Fe1–Fe1 pairs at 3.06 Å, all of the Cr–Fe2 pairs at 3.08 Å and all of the Cr–Fe1 pairs at 6.14 Å)", "energy_meV_per_magnetic_atom": 0}, {"order": "spins opposed in half of the Fe1–Fe2 pairs at 3.06 Å, none of the Cr–Cr pairs at 3.06 Å, none of the Fe1–Fe1 pairs at 3.06 Å, half of the Cr–Fe2 pairs at 3.08 Å and none of the Cr–Fe1 pairs at 6.14 Å (0.5 μB on Cr)", "energy_meV_per_magnetic_atom": 13.6}, {"order": "spins opposed in all of the Fe1–Fe2 pairs at 3.06 Å, none of the Cr–Cr pairs at 3.06 Å, none of the Fe1–Fe1 pairs at 3.06 Å, all of the Cr–Fe2 pairs at 3.08 Å and none of the Cr–Fe1 pairs at 6.14 Å (0.6 μB on Cr)", "energy_meV_per_magnetic_atom": 13.8}]}, "structure": {"cell": {"a": 3.062, "c": 12.306}, "sites": [["Ta", "2g", 0, 0, 0.1248], ["Ta", "2g", 0, 0, 0.3748], ["Cr", "1c", 0.5, 0.5, 0], ["Fe", "1d", 0.5, 0.5, 0.5], ["Fe", "2h", 0.5, 0.5, 0.2509]], "relaxed_in": "r²SCAN", "starting_structure": "a calculated one from the Alexandria database"}, "ground_state": {"method": "r²SCAN", "program": "dft", "energy_above_hull_meV_per_atom": 51}, "notes_on_the_results": {"notes": ["By their coarse meshes of k-points, the list's energies can be several meV off.", "Spins are parallel out to 3.07 Å, and opposed in all of the Cr–Fe2 pairs at 3.09 Å and in none of the Cr–Cr pairs at 4.33 Å.", "This is the lowest state found from 21 collinear starts. The list's distances and energies, per Cr or Fe atom, are from rougher runs with fewer k-points, on the structure relaxed from parallel spins. Some spins of a parallel start turned over by themselves, so there is no relaxed parallel state to compare with. The list leaves out further states, from +14.1 up."]}}